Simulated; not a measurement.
{"formula": "Er2Ti3Si4", "space_group": "P4_12_12", "property": "relaxed structure and formation energy", "method": {"name": "r²SCAN", "program": "our DFT code", "known_error": "On compounds of trivalent lanthanides with 4f in the core in our tests, it missed measured volumes by 1.5% and five formation enthalpies by 0.1 eV per atom on average. Its competing phases and elements may have used any of our builds. Put on one zero, their energies agreed within 0.13 meV per atom in nine of ten, but about one magnetic run in fifty ended in another state."}, "notes": ["A learned potential took the relaxation's first steps, and DFT finished it. No distortion of lower symmetry was looked for, except any that an order of spins or orbitals brings, so the crystal may be unstable against one.", "The hull is built from a list of measured and predicted phases of these elements, in the same method. Most of those were relaxed by a learned potential and then loosely by DFT, which in a few left the potential's cell as it was.", "The states at the Fermi level are averaged over about 0.1 eV.", "A label such as Ti1 counts that element's sites, in the structure's order.", "Our list of phases has no other structure of this formula, so none was compared.", "Er is calculated as trivalent, with its 4f electrons held in the core, so their moment and levels are left out. Its PAW file is pslibrary's, regenerated with an added f projector that was set by agreement with VASP.", "Holding 4f in the core leaves false steps in formation energy from one lanthanide to the next. The energy above the hull mostly cancels these steps. A frozen 4f shell overstates the lanthanides' contraction."], "caution": "Some of these results are doubtful; see the notes after them.", "values": {"formation_energy_eV_per_atom": -0.873, "energy_above_hull_meV_per_atom": 0, "band_gap_eV": 0.0, "states_at_fermi_level_per_eV_per_atom": 0.62, "unenhanced_sommerfeld_coefficient_mJ_per_K2_per_mol_of_atoms": 1.45, "density_g_per_cm3": 6.21, "volume_Å3_per_atom": 17.55, "magnetic_order_without_4f_moments": "ferromagnetic", "kind_of_order_is_decided_in_this_method": true, "net_moment_without_4f_moments_μB_per_formula_unit": 1.23, "dimensions_of_bonding": 3, "is_polar": false, "nearest_neighbours_Å": {"Si–Si": 2.48, "Ti–Si": 2.55, "Er–Si": 2.81}, "neighbours": {"Er": "7 Si at 2.81 to 3.08 Å, 4 Ti at 3.25 to 3.39 Å and 3 Er (1 at 3.48 and 2 at 3.58 Å)", "Ti1": "6 Si (2 at 2.68, 2 at 2.77 and 2 at 2.79 Å), 4 Ti at 3.02 Å and 4 Er (2 at 3.25 and 2 at 3.30 Å)", "Ti2": "6 Si at 2.55 to 2.71 Å, 2 Ti at 3.02 Å and 2 Er at 3.35 and 3.39 Å", "Si1": "1 Si at 2.48 Å, 5 Ti at 2.55 to 2.77 Å and 3 Er (1 at 2.84, 1 at 2.89 and 1 at 2.93 Å)", "Si2": "1 Si at 2.48 Å, 4 Ti at 2.59 to 2.79 Å and 4 Er at 2.81 to 3.08 Å"}, "lowest_mixture_of_other_formulas": [{"formula": "ErSi", "space_group": "Pnma", "share_of_atoms": 0.444, "formation_energy_eV_per_atom": -0.902, "structure_is_from": "the Materials Project"}, {"formula": "Ti5Si3", "space_group": "P6_3/mcm", "share_of_atoms": 0.356, "formation_energy_eV_per_atom": -0.802, "structure_is_from": "the Materials Project"}, {"formula": "Ti5Si4", "space_group": "P4_12_12", "share_of_atoms": 0.2, "formation_energy_eV_per_atom": -0.819, "structure_is_from": "the Materials Project"}], "energy_above_that_mixture_meV_per_atom": -23}, "measured": ["Measured at an unlisted temperature: a = 6.964 Å and c = 12.776 Å (Journal of Alloys and Compounds 348, L1, 2003; COD 1531848). The relaxed volume is 2.0% larger. In the measured cell, the relaxed fractional coordinates put every atom within 0.11 Å of its measured place.", "Measured: volume 17.21 Å³/atom (diffraction)."], "structure": {"cell": {"a": 7.01, "c": 12.856}, "sites": [["Er", "8b", 0.0005, 0.3408, 0.0337], ["Ti", "4a", 0.672, 0.672, 0], ["Ti", "8b", -0.0077, 0.8478, 0.1243], ["Si", "8b", 0.0473, 0.7087, 0.9358], ["Si", "8b", 0.1311, 0.2044, 0.8171]], "relaxed_in": "r²SCAN", "before_relaxation": {"source": "a measured one from the Crystallography Open Database", "space_group": "P4_12_12", "cell": {"a": 6.964, "c": 12.776}, "sites": [["Er", "8b", 0.008, 0.341, 0.0322], ["Ti", "4a", 0.669, 0.669, 0], ["Ti", "8b", 0.006, 0.846, 0.125], ["Si", "8b", 0.041, 0.722, 0.939], ["Si", "8b", 0.141, 0.201, 0.822]]}}, "notes_on_the_results": {"notes": ["The formation energy is relative to hcp Er (taken without spin, though weak 5d moments would lower that metal by about 20 meV per atom in r²SCAN with 4f frozen), ω-Ti (lower in r²SCAN than its usual form) and diamond Si.", "The relaxed crystal is itself among the listed phases, one from the Materials Project, and the Materials Project or the COD lists a sample in its space group.", "DFT often gives a metal weak moments, outside its 4f shells, that the real one lacks, so this one's may not be real. In the real crystal, ordered 4f spins can induce such weak moments, and set their order."]}, "run_times": {"relaxation_and_ground_state": ["The learned potential PET-OMat, first guess at the structure, which DFT may not use (36 atoms): 9 s on 4 vCPUs (AMD EPYC).", "Our DFT code, r²SCAN single point (36 atoms, 16 k-points, spin-polarised): 78 s on 4 vCPUs (AMD EPYC).", "Our DFT code, r²SCAN single point, 15 runs: from 12 s (36 atoms, 75 k-points, light settings) to 6.4 min (72 atoms, 72 k-points, spin-polarised) on 16 vCPUs (AMD EPYC), summing to 31 min.", "Our DFT code, r²SCAN relaxation, 3 runs (spin-polarised): from 72 s (36 atoms, 64 k-points, 5 steps) to 3.6 min (72 atoms, 32 k-points, 4 steps) on 16 vCPUs (AMD EPYC), summing to 6.3 min.", "Our DFT code, r²SCAN single point with band energies (36 atoms, 144 k-points, bands at 63 k-points, spin-polarised): 2.0 min on 16 vCPUs (AMD EPYC).", "Together these used 11 vCPU-hours."]}}